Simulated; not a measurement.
{"formula": "Cr3Sn2Se6", "space_group": "C2/m", "property": "orbital make-up of the electronic states", "method": {"name": "r²SCAN, with Löwdin's projections of the states", "program": "our DFT code", "known_error": "In our tests on 61 crystals, our DFT code and VASP agreed within 0.05 eV on a centre and 1 point on a share nine times in ten, but another choice of orbitals often changes a share by 10 to 60% of itself, and typically moves a centre by 0.1 eV, or by 0.3 for an early metal's d and 0.7 for a metal's p."}, "notes": ["Our DFT code projects the states on free atoms' orbitals, made orthogonal by Löwdin's method, and our own script averages over energy, so counts and shares are approximate.", "A shell's centre is the mean energy of the middle 80% of its filled states, over all its element's atoms, and its marks are the means around their 10% and 90% points. Its count includes its share of the bonds, so a formally empty shell has one too.", "Energies are from the Fermi level, and states are counted down to −17 eV. A shell may have gaps between its marks, so its centre is a mean and needn't be a level. Weight in a distant band can pull a mark far out, and the centre too.", "Densities of states are of both spins, and are converged to about 5%, except beside narrow peaks and in dips. Those at the Fermi level are averaged over about 0.1 eV, so beside a steep edge they take in its tail.", "The rest of the states lies in shells that aren't named, such as most elements' outer s, or in no orbital, as between the atoms. Most metals' empty p shells aren't projected on, so their neighbours' counts and shares take in part of that weight.", "These states are calculated without spin–orbit coupling, which would split Se 4p and Sn 5p.", "The remaining notes are on the crystal's structure and ground state.", "Without a U, r²SCAN can turn an insulating sulfide or selenide with moments into a metal, as r²SCAN did GaV₄S₈ in our tests, though most such metals had no gap in HSE06 either.", "r²SCAN can give a metal moments that are too large, or that the real one lacks, and can choose the wrong order."], "values": {"filled_shells": {"Cr 3d": {"electrons_per_atom": 4.7, "centre_eV": -2.55, "lower_mark_eV": -4.8, "upper_mark_eV": -1.2}, "Sn 5s": {"electrons_per_atom": 1.9, "centre_eV": -6.39, "lower_mark_eV": -9.5, "upper_mark_eV": -1.4}, "Sn 5p": {"electrons_per_atom": 1.7, "centre_eV": null, "lower_mark_eV": null, "upper_mark_eV": -1.5}, "Se 4p": {"electrons_per_atom": 4.6, "centre_eV": -3.63, "lower_mark_eV": -6.0, "upper_mark_eV": -1.6}}, "states_at_the_fermi_level_per_eV_per_atom": 0.32, "mean_states_per_eV_per_atom_in_ranges_from_the_fermi_level": {"−1.5 to 0 eV": 0.31, "−0.3 to 0 eV": 0.29, "0 to 0.3 eV": 0.31, "0 to 1.5 eV": 0.36}, "shares_at_the_fermi_level_percent": {"Cr 3d": 50, "Se 4p": 21, "Sn 5p": 17, "Sn 5s": 2, "the rest": 11}, "states_at_the_fermi_level_per_eV_per_atom_of_its_element": {"Cr 3d": 0.59, "Sn 5s": 0.034, "Sn 5p": 0.3, "Se 4p": 0.12}}, "structure": {"cell": {"a": 6.627, "b": 11.487, "c": 7.085, "beta": 108.57}, "sites": [["Cr", "2a", 0, 0, 0], ["Cr", "4g", 0, 0.3316, 0], ["Sn", "4h", 0, 0.1677, 0.5], ["Se", "4i", 0.2632, 0, 0.8005], ["Se", "8j", 0.2359, 0.1693, 0.2101]], "relaxed_in": "r²SCAN", "starting_structure": "a calculated one from the Alexandria database"}, "ground_state": {"method": "r²SCAN", "program": "our DFT code", "energy_above_hull_meV_per_atom": 70, "magnetic_order": "ferromagnetic"}, "notes_on_the_results": {"notes": ["Part of Sn 5p lies far down, among the s bands, which pull its lower mark down to −13.8 eV, and can pull its centre too, which comes out at −5.36 eV, so neither is given as a value.", "Within 1.5 eV of the Fermi level the density of states, per eV and atom and averaged over about 0.1 eV, is highest (0.69) at the lower end of that range. Within 1.5 eV of the Fermi level it is lowest (0.11) at −0.40 eV."]}, "run_times": {"this_property": ["Our DFT code, r²SCAN single point with density of states (11 atoms, 294 k-points, 1,440-point k-mesh for the density of states, spin-polarised): 2.6 min on 16 vCPUs (Intel Xeon)."]}}